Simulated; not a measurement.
{"formula": "As2Se3", "space_group": "P2_1/c", "property": "a dopant's or impurity's charge states, levels and formation energy", "of": {"defect": "Pd on As's site", "site": ["As", "4e", 0.3747, 0.1973, 0.7645]}, "series": ["Guests on As's site in As2Se3 (P2_1/c)", "Pd on As's site in different crystals"], "results": {"r²SCAN+rVV10": {"method": {"name": "r²SCAN+rVV10 supercell at one k-point, searched from several starting structures in PBEsol, corrected for its size, and set against HSE06's band edges, with the energies of the states that are stable or nearly so from a larger supercell of 120 atoms at four k-points", "program": "VASP 6.6.1 for the supercells and the alignment of the band edges, and our DFT code for the host's permittivities, gap in HSE06 and competing phases, with our own scripts for the search, the relaxations and the size correction", "known_error": "As it's run here, against 33 measured levels of 4d and 5d metals on a site (21 in Si or Ge), this method was 0.18 eV off on average, or 14% of the gap (35% at worst), and mostly too high, where guessing mid-gap is 26% off. Any that it didn't find in the gap (5) count as at its edge. That passed our mark. The tests of the method as it's run here weren't blind: the calculation, and our rules for which values count, were refined after results on those cases had been seen, though nothing was fitted to them. Formation energies were checked only for 8 interstitial 3d metals in Si, and were 0.43 eV (16%) from measured ones on average, and mostly too low.", "formation_energies": "They are VASP's, all raised by 0.02 eV, which is our DFT code's difference from it on single points at a charge of 0, each with its own elements. That is because VASP's PAW files here are lighter."}, "values": {"host_band_gap_in_HSE06_eV": 2.0, "stable_charges": [1, 0, -1, -3], "further_charges_may_be_stable": true, "transition_levels": [{"charges": "+1/0", "above_valence_band_eV": 0.38, "below_conduction_band_eV": 1.62}, {"charges": "0/-1", "above_valence_band_eV": 1.06, "below_conduction_band_eV": 0.93}, {"charges": "-1/-3", "above_valence_band_eV": 1.69, "below_conduction_band_eV": 0.31}], "formation_energy_with_fermi_level_at_valence_band_top_eV": {"+3": 1.59, "+2": 1.27, "+1": 1.11, "0": 1.5, "-1": 2.56, "-2": 4.33, "-3": 5.93}, "formation_energy_with_fermi_level_in_mid_gap_eV": 1.5, "growth_for_these_energies": {"favours_the_defect": "most", "chemical_potentials_from_elements_at_0_K_eV": {"Pd": -0.87, "As": -0.27}, "in_equilibrium_with": ["solid PdSe₂ (structure by analogy)", "solid PdAsSe from the Materials Project"]}, "unpaired_electrons": {"+1": 0, "0": 1, "-1": null, "-3": 0}, "capture_of_a_carrier": {"check_of_the_relaxation_energy": {"method": "r²SCAN+rVV10 in VASP, on its own structures, corrected for each cell's size", "in_the_first_supercell_at_one_k_point_eV": 0.38, "in_120_atoms_with_four_k_points_eV": 0.4}, "charge_before": -1, "captures": "hole", "zero_phonon_line_eV": 1.06, "relaxation_energy_eV": 0.38, "mean_phonon_energy_meV": 15, "huang_rhys_factor": 25.8, "classical_barrier_to_nonradiative_capture_eV": 0.3, "emission_peak_if_radiative_eV": 0.68, "emission_width_at_300_K_eV": 0.34}}, "bader_charges": {"method": "Bader's partition of r²SCAN+rVV10's density in our DFT code, on VASP's structures and spins, in units of e. They are usually much smaller than formal charges.", "by_the_cell's_charge": {"+1": {"guest": 0.26, "atom_that_it_replaces": 0.55, "nearest_neighbours": [{"element": "Se", "count": 5, "mean_charge": -0.25, "in_the_perfect_crystal": -0.35}]}, "0": {"guest": 0.29, "atom_that_it_replaces": 0.55, "nearest_neighbours": [{"element": "Se", "count": 5, "mean_charge": -0.3, "in_the_perfect_crystal": -0.35}]}, "−1": {"guest": 0.22, "atom_that_it_replaces": 0.55, "nearest_neighbours": [{"element": "Se", "count": 5, "mean_charge": -0.35, "in_the_perfect_crystal": -0.35}]}, "−3": {"guest": 0.06, "atom_that_it_replaces": 0.55, "nearest_neighbours": [{"element": "As", "count": 2, "mean_charge": 0.41, "in_the_perfect_crystal": 0.53}, {"element": "Se", "count": 3, "mean_charge": -0.44, "in_the_perfect_crystal": -0.36}]}}}, "second_code": {"method": "Our DFT code repeated the stable states in r²SCAN+rVV10 as single points on VASP's structures and spins, with its own PAW files and its own energies of the elements. It then searched each for a lower electronic state, with the spin free and the atoms held. The structures, the band edges, any change in a larger supercell and any hydrogen-like estimate are taken from the first calculation, so those aren't checked.", "levels_above_valence_band": {"(+1/0)": {"VASP_eV": 0.38, "dft_eV": 0.38, "difference_as_percent_of_the_gap": -0.2}, "(0/−1)": {"VASP_eV": 1.06, "dft_eV": 1.07, "difference_as_percent_of_the_gap": 0.3}, "(−1/−3)": {"VASP_eV": 1.69, "dft_eV": 1.7, "difference_as_percent_of_the_gap": 0.8}}, "formation_energy_from_the_elements_in_mid_gap": {"VASP_eV": 0.88, "dft_eV": 0.9, "difference_as_percent": 2.1}, "search_by_charge": {"+1": "It found no state more than 0.05 eV lower.", "0": "It found no state more than 0.05 eV lower.", "−1": "It found no state more than 0.05 eV lower.", "−3": "It found no state more than 0.05 eV lower."}}, "g0w0": {"method": "Our DFT code ran G₀W₀ from r²SCAN, without spin–orbit coupling, on the host's own cell, with a k-mesh of 4×2×2, and on the defect's closed shells, with the supercell's 60 sites and one k-point. A closed shell's quasiparticle gives the level with the atoms held, and our own code corrects that for the cell's size, taking its charge as a point. VASP's energy of the relaxation that follows is added where an electron leaves, and subtracted where one arrives. A level that takes several electrons at once is the mean of its steps. These levels weren't converged in the cell's size or checked against measurements, and a d or f level can depend strongly on the functional from which G₀W₀ starts.", "host's_gap_eV": 2.13, "levels": {"(+1/0)": {"r²SCAN+rVV10's_level_as_percent_of_HSE06's_gap": 19, "G₀W₀'s_level_above_its_valence_band_eV": 0.44, "as_percent_of_its_gap": 21, "steps": [{"from_charge": 1, "to_charge": 0, "G₀W₀'s_level_with_the_atoms_held_eV": 1.29, "r²SCAN+rVV10's_relaxation_energy_eV": 0.76, "change_in_a_larger_supercell_eV": -0.1}]}, "(0/−1)": {"r²SCAN+rVV10's_level_as_percent_of_HSE06's_gap": 53, "G₀W₀'s_level_above_its_valence_band_eV": 1.16, "as_percent_of_its_gap": 55, "steps": [{"from_charge": -1, "to_charge": 0, "G₀W₀'s_level_with_the_atoms_held_eV": 0.83, "r²SCAN+rVV10's_relaxation_energy_eV": 0.38, "change_in_a_larger_supercell_eV": -0.05}]}, "(−1/−3)": {"r²SCAN+rVV10's_level_as_percent_of_HSE06's_gap": 84, "G₀W₀'s_level_above_its_valence_band_eV": 1.85, "as_percent_of_its_gap": 86, "steps": [{"from_charge": -1, "to_charge": -2, "G₀W₀'s_level_with_the_atoms_held_eV": 2.1, "r²SCAN+rVV10's_relaxation_energy_eV": 0.2, "change_in_a_larger_supercell_eV": 0.03}, {"from_charge": -3, "to_charge": -2, "G₀W₀'s_level_with_the_atoms_held_eV": 1.43, "r²SCAN+rVV10's_relaxation_energy_eV": 0.39, "change_in_a_larger_supercell_eV": -0.06}]}}}}, "HSE06": {"method": {"name": "HSE06 supercell at one k-point, with the atoms relaxed from where r²SCAN+rVV10 left them after a search in PBEsol, and from its own state with a further hole, and corrected for its size, with r²SCAN+rVV10's changes of energy in a larger supercell of 120 atoms at four k-points", "program": "Our DFT code, after the semilocal runs in VASP 6.6.1, with our own scripts for the search, the relaxations and the size correction", "known_error": "As it's run here, against 33 measured levels of 4d and 5d metals on a site (21 in Si or Ge), this method was 0.12 eV off on average, or 10% of the gap (32% at worst), and mostly too high, where guessing mid-gap is 26% off. Any that it didn't find in the gap (6) count as at its edge. That passed our mark. The tests of the method as it's run here weren't blind: the calculation, and our rules for which values count, were refined after results on those cases had been seen, though nothing was fitted to them."}, "values": {"host_band_gap_eV": 2.04, "stable_charges": [1, 0, -1, -3], "further_charges_may_be_stable": true, "transition_levels": [{"charges": "+1/0", "above_valence_band_eV": 0.43, "below_conduction_band_eV": 1.6}, {"charges": "0/-1", "above_valence_band_eV": 1.02, "below_conduction_band_eV": 1.02}, {"charges": "-1/-3", "above_valence_band_eV": 1.79, "below_conduction_band_eV": 0.25}], "capture_of_a_carrier": {"check_of_the_relaxation_energy": {"method": "r²SCAN+rVV10 in VASP, on its own structures, corrected for each cell's size", "in_the_first_supercell_at_one_k_point_eV": 0.38, "in_120_atoms_with_four_k_points_eV": 0.4}, "charge_before": -1, "captures": "hole", "zero_phonon_line_eV": 1.02, "relaxation_energy_eV": 0.41, "mean_phonon_energy_meV": 16, "huang_rhys_factor": 26.2, "classical_barrier_to_nonradiative_capture_eV": 0.23, "emission_peak_if_radiative_eV": 0.61, "emission_width_at_300_K_eV": 0.35}}}, "DD-RSH-CAM": {"method": {"name": "DD-RSH-CAM supercell at one k-point, with the atoms relaxed from where r²SCAN+rVV10 left them after a search in PBEsol, and from its own state with a further hole, and corrected for its size, with r²SCAN+rVV10's changes of energy in a larger supercell of 120 atoms at four k-points", "program": "Our DFT code, after the semilocal runs in VASP 6.6.1, with our own scripts for the search, the relaxations and the size correction", "known_error": "As it's run here, against 31 measured levels of 4d and 5d metals on a site (21 in Si or Ge), this method was 0.17 eV off on average, or 13% of the gap (32% at worst), and mostly too high, where guessing mid-gap is 25% off. Any that it didn't find in the gap (6) count as at its edge. That passed our mark. It gave no value for 2 more. The tests of the method as it's run here weren't blind: the calculation, and our rules for which values count, were refined after results on those cases had been seen, though nothing was fitted to them."}, "values": {"host_band_gap_eV": 2.16, "stable_charges": [1, 0, -1, -2, -3], "transition_levels": [{"charges": "+1/0", "above_valence_band_eV": 0.52, "below_conduction_band_eV": 1.64}, {"charges": "0/-1", "above_valence_band_eV": 1.03, "below_conduction_band_eV": 1.13}, {"charges": "-1/-2", "above_valence_band_eV": 1.8, "below_conduction_band_eV": 0.36}, {"charges": "-2/-3", "above_valence_band_eV": 1.96, "below_conduction_band_eV": 0.19}], "capture_of_a_carrier": {"check_of_the_relaxation_energy": {"method": "r²SCAN+rVV10 in VASP, on its own structures, corrected for each cell's size", "in_the_first_supercell_at_one_k_point_eV": 0.21, "in_120_atoms_with_four_k_points_eV": 0.25}, "charge_before": 0, "captures": "electron", "zero_phonon_line_eV": 1.13, "relaxation_energy_eV": 0.32, "mean_phonon_energy_meV": 18, "huang_rhys_factor": 17.9, "classical_barrier_to_nonradiative_capture_eV": 0.5, "emission_peak_if_radiative_eV": 0.81, "emission_width_at_300_K_eV": 0.31}}}}, "agreement": "The functionals r²SCAN+rVV10, HSE06 and DD-RSH-CAM agree that this defect can turn positive (a donor level) or negative (an acceptor level), but not on its charges: in r²SCAN+rVV10 and HSE06 it is stable at a charge of +1, 0, −1 and −3; in DD-RSH-CAM at +1, 0, −1, −2 and −3. A level counts here however deep it is, and needn't dope the crystal. Further charges may be stable in r²SCAN+rVV10 and HSE06. Of the levels that can be compared, (+1/0) differs most: r²SCAN+rVV10, HSE06 and DD-RSH-CAM put it 19%, 21% and 24% of the way up their gaps, and differ by 5% of the gap. These results aren't independent: the hybrids start from r²SCAN+rVV10's structures and spins, from each other's, or from their own with a further hole, and try no other charge, and r²SCAN+rVV10 takes HSE06's band edges.", "formation_energy_from_the_elements_in_mid_gap": {"about": "The guest comes from its element at 0 K, and any atom that it replaces returns to its own, so no compound limits their chemical potentials. The Fermi level is in the middle of HSE06's gap, and each method has its own lowest charge there. The elements have r²SCAN's structures and magnetic orders in each method, but for weak moments and moves worth under 0.05 eV, and any change that r²SCAN found in a larger supercell is added in each, unless the notes on HSE06 say otherwise. Unless it's noted otherwise, the r²SCAN and rev-vdW-DF2 values are VASP's, shifted by our DFT code's difference from it on single points in r²SCAN. The HSE06 value comes from the same code and supercells as its levels, with no dispersion forces. The rev-vdW-DF2 value comes from single points in VASP on r²SCAN's structures and spins, at each charge within 0.5 eV of the lowest in r²SCAN. HSE06's and rev-vdW-DF2's formation energies haven't been checked against measurements. HSE06's value rests on elemental Pd, and a hybrid is poorly suited to a metal with partly filled d bands.", "r²SCAN+rVV10": {"program": "VASP, shifted towards our DFT code", "charge": 0, "energy_eV": 0.9}, "HSE06": {"program": "our DFT code", "charge": 0, "energy_eV": 0.66, "by_charge_with_fermi_level_at_valence_band_top_eV": {"+1": 0.23, "0": 0.66, "−1": 1.68, "−3": 5.26}}, "rev-vdW-DF2": {"program": "VASP, shifted towards our DFT code", "charge": 0, "energy_eV": 0.87}, "agreement": {"on_the_sign": "they agree", "spread_eV": 0.24, "spread_as_percent_of_the_mean_size": 30}}, "explaining_quantities": {"about": "These are for the first supercell, and the charges that came out stable, except those whose energy is only an estimate. Each functional relaxes from the last one's structure, and stops once it's predicted to gain under 8 meV more (16 in r²SCAN, after its first step), so distances may be a few hundredths of an Å off its own minimum, or still the last one's. One k-point can split bonds that should be equal, by as much as 6% for a soft centre in a narrow gap, and so a splitting of that size doesn't show a real distortion. A guest's move off its site may be false too. Orbitals are Kohn–Sham ones at the supercell's one k-point, which misses the band edges, and count from that functional's own valence-band top with no correction for the cell's charge, so they aren't transition levels. The nearest atoms needn't all be bonded.", "host_band_edges_on_r²SCAN+rVV10's_structure_with_the_mean_potentials_aligned": {"r²SCAN+rVV10": {"valence_band_top_eV": 0.0, "conduction_band_bottom_eV": 1.48}, "HSE06": {"valence_band_top_eV": -0.25, "conduction_band_bottom_eV": 1.75}}, "host_static_permittivity_in_r²SCAN_principal_values": [7.4, 12.0, 14.9], "r²SCAN+rVV10": {"moments_and_shares": "within VASP's atomic spheres", "nearest_atoms_of_the_replaced_atom_Å": {"Se": [2.41, 2.42, 2.44]}, "by_charge": {"+1": {"nearest_atoms_Å": {"Se": [2.46, 2.48, 2.51, 2.59, 2.82]}, "guest_off_its_site_Å": 0.54, "largest_move_of_a_host_atom_Å": 0.88, "the_cell's_moment_μB": 0, "highest_filled_orbital": {"eV": -0.07, "percent_on_the_guest": 6}, "lowest_empty_orbital": {"eV": 1.0, "percent_on_the_guest": 31}}, "0": {"nearest_atoms_Å": {"Se": [2.48, 2.48, 2.54, 2.59, 2.88]}, "guest_off_its_site_Å": 0.46, "largest_move_of_a_host_atom_Å": 0.56, "the_cell's_moment_μB": 1, "moment_on_the_guest_μB": 0.31, "highest_filled_orbital": {"eV": 0.2, "percent_on_the_guest": 32}, "lowest_empty_orbital": {"eV": 0.81, "percent_on_the_guest": 40}}, "-1": {"is_settled": false, "nearest_atoms_Å": {"Se": [2.47, 2.49, 2.52, 2.79, 2.9]}, "guest_off_its_site_Å": 0.39, "largest_move_of_a_host_atom_Å": 0.7, "the_cell's_moment_μB": 0, "highest_filled_orbital": {"eV": 0.51, "percent_on_the_guest": 41}, "lowest_empty_orbital": {"eV": 1.26, "percent_on_the_guest": 34}}, "-3": {"nearest_atoms_Å": {"Se": [2.41, 2.5, 2.62, 3.0], "As": [2.45, 2.7]}, "guest_off_its_site_Å": 1.25, "largest_move_of_a_host_atom_Å": 0.98, "the_cell's_moment_μB": 0, "highest_filled_orbital": {"eV": 0.53, "percent_on_the_guest": 22}, "lowest_empty_orbital": {"eV": 1.55, "percent_on_the_guest": 3}}}}, "HSE06": {"moments_and_shares": "Hirshfeld's and Voronoi's, in our DFT code", "nearest_atoms_of_the_replaced_atom_Å": {"Se": [2.4, 2.41, 2.43]}, "by_charge": {"+1": {"nearest_atoms_Å": {"Se": [2.43, 2.44, 2.49, 2.59, 2.84]}, "guest_off_its_site_Å": 0.55, "largest_move_of_a_host_atom_Å": 0.96, "the_cell's_moment_μB": 0, "highest_filled_orbital": {"eV": -0.08, "percent_on_the_guest": 3}, "lowest_empty_orbital": {"eV": 1.61, "percent_on_the_guest": 22}}, "0": {"nearest_atoms_Å": {"Se": [2.44, 2.45, 2.52, 2.57, 2.9]}, "guest_off_its_site_Å": 0.47, "largest_move_of_a_host_atom_Å": 0.59, "the_cell's_moment_μB": 1, "moment_on_the_guest_μB": 0.32, "highest_filled_orbital": {"eV": 0.13, "percent_on_the_guest": 19}, "lowest_empty_orbital": {"eV": 1.37, "percent_on_the_guest": 27}}, "-1": {"nearest_atoms_Å": {"Se": [2.43, 2.46, 2.51, 2.82, 2.93]}, "guest_off_its_site_Å": 0.4, "largest_move_of_a_host_atom_Å": 0.72, "the_cell's_moment_μB": 0, "highest_filled_orbital": {"eV": 0.44, "percent_on_the_guest": 21}, "lowest_empty_orbital": {"eV": 1.85, "percent_on_the_guest": 23}}, "-3": {"nearest_atoms_Å": {"Se": [2.4, 2.46, 2.59], "As": [2.43, 2.9]}, "guest_off_its_site_Å": 1.18, "largest_move_of_a_host_atom_Å": 0.97, "the_cell's_moment_μB": 0, "highest_filled_orbital": {"eV": 0.51, "percent_on_the_guest": 11}, "lowest_empty_orbital": {"eV": 2.13, "percent_on_the_guest": 1}}}}, "DD-RSH-CAM": {"moments_and_shares": "Hirshfeld's and Voronoi's, in our DFT code", "nearest_atoms_of_the_replaced_atom_Å": {"Se": [2.4, 2.41, 2.43]}, "by_charge": {"+1": {"nearest_atoms_Å": {"Se": [2.42, 2.43, 2.48, 2.7, 2.88]}, "guest_off_its_site_Å": 0.51, "largest_move_of_a_host_atom_Å": 1.01, "the_cell's_moment_μB": 0, "highest_filled_orbital": {"eV": -0.05, "percent_on_the_guest": 3}, "lowest_empty_orbital": {"eV": 1.86, "percent_on_the_guest": 22}}, "0": {"nearest_atoms_Å": {"Se": [2.43, 2.45, 2.52, 2.57, 2.93]}, "guest_off_its_site_Å": 0.46, "largest_move_of_a_host_atom_Å": 0.58, "the_cell's_moment_μB": 1, "moment_on_the_guest_μB": 0.35, "highest_filled_orbital": {"eV": 0.04, "percent_on_the_guest": 14}, "lowest_empty_orbital": {"eV": 1.53, "percent_on_the_guest": 27}}, "-1": {"nearest_atoms_Å": {"Se": [2.43, 2.46, 2.51, 2.85, 2.94]}, "guest_off_its_site_Å": 0.38, "largest_move_of_a_host_atom_Å": 0.72, "the_cell's_moment_μB": 0, "highest_filled_orbital": {"eV": 0.34, "percent_on_the_guest": 15}, "lowest_empty_orbital": {"eV": 2.03, "percent_on_the_guest": 23}}, "-2": {"nearest_atoms_Å": {"Se": [2.48, 2.54, 2.59, 2.89]}, "guest_off_its_site_Å": 0.23, "largest_move_of_a_host_atom_Å": 0.82, "the_cell's_moment_μB": 1, "moment_on_the_guest_μB": 0.58, "highest_filled_orbital": {"eV": 0.88, "percent_on_the_guest": 20}, "lowest_empty_orbital": {"eV": 2.29, "percent_on_the_guest": 0}}, "-3": {"nearest_atoms_Å": {"Se": [2.4, 2.46, 2.6], "As": [2.43, 2.91]}, "guest_off_its_site_Å": 1.19, "largest_move_of_a_host_atom_Å": 0.96, "the_cell's_moment_μB": 0, "highest_filled_orbital": {"eV": 0.49, "percent_on_the_guest": 9}, "lowest_empty_orbital": {"eV": 2.26, "percent_on_the_guest": 1}}}}}, "structure": {"host": {"relaxed_in": "r²SCAN+rVV10", "relaxed_by": "our DFT code", "cell": {"a": 4.322, "b": 9.996, "c": 12.807, "beta": 109.2}, "sites": [["As", "4e", 0.108, 0.1757, 0.4892], ["As", "4e", 0.3747, 0.1973, 0.7645], ["Se", "4e", 0.1281, 0.6193, 0.5974], ["Se", "4e", 0.3178, 0.0911, 0.3468], ["Se", "4e", 0.4401, 0.702, 0.3782]], "starting_structure": "a measured one from the Crystallography Open Database"}, "defect_in_r²SCAN+rVV10": {"supercell_vectors_Å": [[0.0, 9.996, 0.0], [0.104, 0.0, 12.094], [12.967, 0.0, 0.006]], "the_16_nearest_atoms_from_the_guest_by_charge_Å": {"+1": [["Se", 1.71, -0.81, 1.58], ["Se", 1.83, 0.64, -1.55], ["Se", -1.8, -0.63, 1.63], ["Se", -0.06, 2.3, 1.19], ["Se", -2.21, 0.89, -1.51], ["As", 0.52, -0.51, -3.2], ["As", -1.51, 1.4, 2.98], ["As", -3.72, -0.07, 0.17], ["Se", -1.98, -3.04, -1.16], ["As", 2.57, 1.1, 2.76], ["Se", 2.21, -3.1, -1.06], ["Se", 0.2, 3.97, -1.93], ["Se", -0.16, 1.59, -4.15], ["Se", -0.16, 0.01, 4.48], ["Se", 4.2, 1.95, 1.13], ["As", 4.81, -0.16, 0.15]], "0": [["Se", 1.72, -0.81, 1.59], ["Se", 1.79, 0.75, -1.55], ["Se", -1.84, -0.78, 1.57], ["Se", -0.22, 2.25, 1.27], ["Se", -2.28, 0.86, -1.53], ["As", 0.51, -0.44, -3.19], ["As", -1.59, 1.25, 2.93], ["As", -3.76, -0.14, 0.15], ["Se", -2.1, -3.01, -1.25], ["As", 2.52, 1.15, 2.72], ["Se", 2.22, -3.02, -1.24], ["Se", 0.21, -4.09, 1.47], ["Se", 0.07, 4.06, -1.9], ["Se", -0.21, 1.64, -4.18], ["Se", -0.18, -0.03, 4.49], ["As", 4.75, -0.15, 0.13]], "-1, not settled": [["Se", 1.8, 0.77, -1.5], ["Se", 1.73, -0.79, 1.6], ["Se", -1.78, -0.67, 1.65], ["Se", -2.19, 0.95, -1.43], ["Se", -0.02, 2.44, 1.56], ["As", 0.54, -0.42, -3.12], ["As", -1.52, 1.38, 3.0], ["As", -3.7, -0.02, 0.25], ["Se", 2.08, -2.96, -1.2], ["Se", -2.21, -2.93, -1.17], ["As", 2.45, 1.17, 2.74], ["Se", 0.06, -3.92, 1.53], ["Se", -0.18, 1.66, -4.11], ["Se", -0.09, 4.13, -1.81], ["Se", -0.17, 0.01, 4.57], ["As", 4.72, -0.07, 0.2]], "-3": [["Se", -0.9, 2.24, 0.09], ["As", -1.65, 0.18, 1.81], ["Se", 1.56, -1.79, 0.77], ["Se", 1.13, 0.35, -2.33], ["As", 1.92, 0.21, 1.88], ["Se", -2.47, -1.64, 0.47], ["Se", 3.58, 1.29, 0.36], ["As", -0.18, -0.96, -3.8], ["Se", -0.73, -1.13, 3.75], ["Se", -3.22, 0.3, -2.55], ["As", 4.01, -0.78, -0.76], ["As", 0.62, 4.03, -1.16], ["As", 0.62, 3.84, 2.0], ["Se", 1.33, -3.66, -2.31], ["As", -4.4, -0.82, -0.74], ["Se", -0.92, 3.47, -2.93]]}}}, "notes": {"on all the methods": ["Charges from +3 to −3 were calculated, in a supercell of 60 atoms whose images lie 10.0 Å apart. There, at one mean-value k-point, away from Γ, VASP relaxed 151 defect structures with PBEsol, and then, with r²SCAN+rVV10, the best at each charge that the defect held. A relaxation stops, often at its first step in the second functional, once it is predicted to gain under 4 meV more in the first or 8 meV in the second (16 after its first step), and that gain is counted. One that runs out of steps may have up to 50 meV left. The size correction (after Kumagai and Oba) uses a static permittivity of 7.4 to 14.9 by axis. Of the structures in PBEsol, 76 began from random distortions on the reported site, at charges of +3, +2, +1, 0, −1, −2 and −3, and seven of these came to no usable end. Where PBEsol left other forms near the best there, the lowest few were relaxed in r²SCAN+rVV10 too. Last, five in PBEsol began from the best structure of a nearby charge. That stage, with its finds carried to nearby charges, lowered the first supercell's own state by 0.26 eV at −3. Since the first supercell's size can decide between close structures, four more of them, at charges of −1 and −2, were relaxed in r²SCAN+rVV10 in a larger one too. No clearly lower state came of that. Each of two sites of As had its own search through the charges. The numbers here are for the site As2, on which the defect costs least in r²SCAN+rVV10, to within 0.05 eV, at a charge of 0.", "The levels on the other site are only for information, and are from r²SCAN+rVV10's energies in the first supercell, counted from HSE06's valence-band top. On As1 it costs 0.05 eV more in mid-gap, and has (+1/0) at 0.69 eV; (0/−1) at 0.86 eV; (−1/−2) at 1.63 eV; (−2/−3) at 1.73 eV.", "Only the nearest neighbours are listed, so longer bonds may be left out.", "An element's sites are numbered in the order in which the structure lists them.", "Every value leaves out spin–orbit coupling, which in r²SCAN+rVV10 hardly changes the host's gap.", "The host was relaxed with its symmetry kept. On a coarser k-mesh that both codes took, VASP's gap with the supercell's PAW files differs from our DFT code's in HSE06 by −0.006 eV (−0.3%), and in DD-RSH-CAM by +0.011 eV (+0.5%).", "DD-RSH-CAM's share of exact exchange comes from the electronic permittivity in r²SCAN, and wasn't made self-consistent. Fitted to the screening in the random-phase approximation on r²SCAN's bands, its inverse range is 1.20 Å⁻¹.", "The search can still miss a lower structure. In 91 settled defects of a random sample, twelve further random starting structures at each charge that they held lowered the least energy at some Fermi level by over 0.1 eV in 11, in r²SCAN's first supercell. The median of those falls was 0.4 eV (17% of the gap), and the largest 1.9 eV. Counting unstable charges too, 27 of 424 states fell by over 0.1 eV. This record's values include no such further random structures.", "At a charge of −3, the stage with random starts replaced the search's earlier state, for a gain of under 0.5 eV. That earlier state didn't go on to any larger supercell or hybrid, where it could be the lower. ", "To scale any error here, 0.1 eV is 5% of this crystal's gap in HSE06. The tests and other runs of ours that the methods' notes cite mostly used earlier builds of the programs."], "on r²SCAN+rVV10": ["Aligned by the mean electrostatic potential, HSE06's valence-band top lies 0.25 eV below r²SCAN+rVV10's, and its conduction-band bottom 0.26 eV above r²SCAN+rVV10's, whose gap is 1.48 eV with the supercell's settings. Unless it is said below, a deep level stays put while those edges move, so its depth changes by that edge's shift.", "With r²SCAN+rVV10, VASP also relaxed the states that are stable or nearly so in a larger supercell, of 120 atoms whose images lie 15.7 Å apart, and corrected them likewise. That changed their energies by +0.07 eV at +1, −0.02 eV at 0, −0.07 eV at −1, −0.05 eV at −2, +0.14 eV at −2 with the hole trapped, −0.02 eV at −2 with the hole trapped in another way and −0.11 eV at −3. In that cell they and the perfect crystal were last relaxed with four k-points in place of one, which by itself changed their energies by up to 0.02 eV, except that a state with a trapped or a widely spread carrier kept one, and takes that change from a state without it. One more state was run in that cell, but at a charge of +2, a carrier that was held in the first cell didn't stay localised there by our test, which can be too strict, so its energy is less sure. The results include those changes, while the structures and the relaxation that follows a capture are the first cell's. Any other charge takes the change of the nearest one that was repeated without a trapped carrier. Counting from the valence-band top, the first cell alone gave (+1/0) at 0.48 eV; (0/−1) at 1.12 eV; (−1/−3) at 1.70 eV.", "The level (−1/−3) takes more than one electron at once, but there the charge −2 lies 0.08 eV higher, so near that a negative U isn't shown.", "At a charge of −1, it has 5 Se at 2.47 to 2.90 Å, where As had 3 Se at 2.41 to 2.44 Å, and lies 0.4 Å off the site, and 2 Se atoms have moved 0.6 to 0.7 Å off their sites. At a charge of 0, with one unpaired electron and 72% of the atoms' spin on one Pd and one Se, it has 5 Se at 2.48 to 2.88 Å, where As had 3 Se at 2.41 to 2.44 Å, and lies 0.5 Å off the site. At a charge of +1, it has 5 Se at 2.46 to 2.82 Å, where As had 3 Se at 2.41 to 2.44 Å, and lies 0.5 Å off the site, and one Se atom has moved 0.9 Å away from the defect's site, and two Se have formed a bond of 2.72 Å. At a charge of −3, it has 3 Se at 2.41 to 2.62 Å and 2 As at 2.45 to 2.70 Å, where As had 3 Se at 2.41 to 2.44 Å, and lies 1.2 Å off the site, and one Se atom has moved 1.0 Å away from the defect's site.", "At a charge of +3 it or the atoms near it can rearrange, but the best such structure that was found misses being stable by 0.47 eV where it comes nearest: it has 5 Se at 2.43 to 2.68 Å, where As had 3 Se at 2.41 to 2.44 Å, and lies 1.0 Å off the site, and 2 Se atoms have moved 0.9 to 1.2 Å off their sites, and two Se have formed a bond of 2.39 Å.", "At a charge of −1 the defect can capture a hole from the valence-band top, which frees 1.06 eV. The atoms then move, by 6.9 amu^½ Å in mass-weighted distance, and give 0.38 eV to phonons, so the emission peaks at 0.68 eV. Of that relaxation, 0.03 eV is the correction for the cell's size, mostly for the ions' polarisation beyond it. The motion and its forces are only those within the cell. By the forces that set off that motion, the phonons' mean energy is 15 meV, and so the Huang–Rhys factor is 26. That makes the band 0.18 eV wide at half its height in the cold, and 0.34 eV at 300 K. The two states' parabolas cross 0.30 eV up, which is the classical barrier to capture without light. Any error in HSE06's gap passes into these energies. Stiff modes rule the phonons' mean energy, so the Huang–Rhys factor is a lower bound. This isn't the light of a transition within Pd's own d or f shells, which wasn't calculated. In our tests of an earlier version of this method in GaN, emission peaks were 0.15 to 0.9 eV too low, or 4 to 26% of its gap.", "Where Pd has a partly filled d or f shell, its levels are less sure, since r²SCAN misplaces such a shell. The spin isn't settled, since in the first supercell, with two unpaired electrons the charge of −1 lies only about 0.10 eV higher than with none.", "With the Fermi level less than 0.02 eV below the conduction-band bottom its energy is below zero, so it would form until it had pushed the Fermi level back.", "The chemical potentials rest on energies at 0 K in r²SCAN+rVV10, by our DFT code, of the elements, the host and any competing phases, each relaxed within its symmetry and searched for lower magnetic states in small cells. Those phases were picked from lists of known and predicted crystals by earlier calculations and learned potentials' estimates, so one may have been missed. Unmeasured cells that seem to be only the host with a little of the guest weren't counted."], "on HSE06": ["Our DFT code then relaxed the perfect cell and ten of the defect's structures in HSE06, on the same lattice but without dispersion forces. The perfect cell's atoms moved by up to 0.03 Å, which gained 0.11 eV, and the defect's structures were given the same moves beforehand. The valence-band top and the gap of 2.04 eV are HSE06's by our DFT code for the crystal's own cell, whose atoms were relaxed likewise, but on a k-mesh and with its symmetry kept. That widened the gap by 0.04 eV.", "At each structure's end our DFT code searched for a lower electronic state, with the net spin free. The atoms were held in that search, so it can miss a state that is lower only once they have moved. For the states that count it found none more than 0.03 eV lower.", "At a charge of +1 the defect was also relaxed from this hybrid's state at a charge of 0, with a further hole put on another Se nearby, which gave no clearly lower state with that hole trapped.", "With r²SCAN+rVV10, VASP also relaxed the states that are stable or nearly so in a larger supercell, of 120 atoms whose images lie 15.7 Å apart, and corrected them likewise. That changed their energies by +0.07 eV at +1, −0.02 eV at 0, −0.07 eV at −1, −0.05 eV at −2 and −0.11 eV at −3. In that cell they and the perfect crystal were last relaxed with four k-points in place of one, which by itself changed their energies by up to 0.02 eV, except that a state with a trapped or a widely spread carrier kept one, and takes that change from a state without it. One more state was run in that cell, but at a charge of +2, a carrier that was held in the first cell didn't stay localised there by our test, which can be too strict, so its energy is less sure. HSE06 wasn't run in that cell, and its energies at those charges are given the same changes. Any other charge takes the change of the nearest one that was repeated without a trapped carrier. Where its own hole is spread and not trapped, that state takes the change of the one without it.", "As the Fermi level rises through the gap, the defect's charge goes from +1 to 0, then −1, then −3. (+1/0) lies 0.43 eV above the valence-band top and 1.60 eV below the conduction-band bottom. (0/−1) lies 1.02 eV above the valence-band top and 1.02 eV below the conduction-band bottom. (−1/−3) lies 1.79 eV above the valence-band top and 0.25 eV below the conduction-band bottom. It takes more than one electron at once, but there the charge −2 lies 0.04 eV higher, so near that a negative U isn't shown.", "Counting from the valence-band top, the study from r²SCAN+rVV10's energies, in HSE06's gap of 2.00 eV on r²SCAN's structure, has (+1/0) at 0.38 eV; (0/−1) at 1.06 eV; (−1/−3) at 1.69 eV.", "At a charge of −1, it has 5 Se at 2.43 to 2.93 Å, where As had 3 Se at 2.40 to 2.43 Å, and lies 0.4 Å off the site, and 2 Se atoms have moved 0.6 to 0.7 Å off their sites. At a charge of 0, with one unpaired electron and 67% of the atoms' spin on one Se and one Pd, it has 5 Se at 2.44 to 2.90 Å, where As had 3 Se at 2.40 to 2.43 Å, and lies 0.5 Å off the site. At a charge of +1, it has 5 Se at 2.43 to 2.84 Å, where As had 3 Se at 2.40 to 2.43 Å, and lies 0.6 Å off the site, and one Se atom has moved 1.0 Å away from the defect's site, and two Se have formed a bond of 2.62 Å. At a charge of −3, it has 3 Se at 2.40 to 2.59 Å and 2 As at 2.43 to 2.90 Å, where As had 3 Se at 2.40 to 2.43 Å, and lies 1.2 Å off the site, and one Se atom has moved 1.0 Å away from the defect's site.", "At a charge of +3 it can rearrange, but the best such structure that was found misses being stable by 0.29 eV where it comes nearest: it has 5 Se at 2.43 to 2.75 Å, where As had 3 Se at 2.40 to 2.43 Å, and lies 1.0 Å off the site, and 2 Se atoms have moved 1.0 to 1.2 Å off their sites, and two Se have formed a bond of 2.36 Å.", "The defect's own relaxation in HSE06 gained 0.07 eV at +3, 0.08 eV at +2, 0.04 eV at +1, 0.02 eV at 0, 0.03 eV at −1, 0.17 eV at −2 and 0.13 eV at −3.", "At a charge of −1 the defect can capture a hole from the valence-band top, which frees 1.02 eV. The atoms then move, by 7.0 amu^½ Å in mass-weighted distance, and give 0.41 eV to phonons, so the emission peaks at 0.61 eV. Of that relaxation, 0.03 eV is the correction for the cell's size, mostly for the ions' polarisation beyond it. The motion and its forces are only those within the cell. By the forces that set off that motion, the phonons' mean energy is 16 meV, and so the Huang–Rhys factor is 26. That makes the band 0.19 eV wide at half its height in the cold, and 0.35 eV at 300 K. The two states' parabolas cross 0.23 eV up, which is the classical barrier to capture without light. Any error in HSE06's gap passes into these energies. Stiff modes rule the phonons' mean energy, so the Huang–Rhys factor is a lower bound. This isn't the light of a transition within Pd's own d or f shells, which wasn't calculated. This hybrid's light, as it's calculated here, wasn't checked against measurement.", "Where Pd has a partly filled d or f shell, its levels are less sure, since its starting structures and spins come from semilocal functionals, and a hybrid too can misplace such a shell. That near the conduction-band bottom, and at so high a charge, (−1/−3) may not lie in the gap at all, given the error of the correction for the cell's size.", "The search can miss holes that are trapped on separate anions, and the hybrid was given a further start for them only where its notes say so, on one choice of atoms. So a state with several holes may lie lower than any here, by some tenths of an eV or more, which would move or add levels on the valence band's side.", "A further hole began with its spin parallel to the others. "], "on DD-RSH-CAM": ["Our DFT code then relaxed the perfect cell and ten of the defect's structures in DD-RSH-CAM, on the same lattice but without dispersion forces. The perfect cell's atoms moved by up to 0.03 Å, which gained 0.12 eV, and the defect's structures were given the same moves beforehand. The valence-band top and the gap of 2.16 eV are DD-RSH-CAM's by our DFT code for the crystal's own cell, whose atoms were relaxed likewise, but on a k-mesh and with its symmetry kept. That widened the gap by 0.04 eV. DD-RSH-CAM's share of exact exchange falls from 100% at short range to 11% at long range, which is the inverse of the crystal's electronic permittivity, and is half way between at 0.4 Å.", "At each structure's end our DFT code searched for a lower electronic state, with the net spin free. The atoms were held in that search, so it can miss a state that is lower only once they have moved. For the states that count it found none more than 0.03 eV lower.", "At a charge of +1 the defect was also relaxed from this hybrid's state at a charge of 0, with a further hole put on another Se nearby, which gave no clearly lower state with that hole trapped.", "With r²SCAN+rVV10, VASP also relaxed the states that are stable or nearly so in a larger supercell, of 120 atoms whose images lie 15.7 Å apart, and corrected them likewise. That changed their energies by +0.07 eV at +1, −0.02 eV at 0, −0.07 eV at −1, −0.05 eV at −2 and −0.11 eV at −3. In that cell they and the perfect crystal were last relaxed with four k-points in place of one, which by itself changed their energies by up to 0.02 eV, except that a state with a trapped or a widely spread carrier kept one, and takes that change from a state without it. One more state was run in that cell, but at a charge of +2, a carrier that was held in the first cell didn't stay localised there by our test, which can be too strict, so its energy is less sure. DD-RSH-CAM wasn't run in that cell, and its energies at those charges are given the same changes. Any other charge takes the change of the nearest one that was repeated without a trapped carrier. Where its own hole is spread and not trapped, that state takes the change of the one without it.", "As the Fermi level rises through the gap, the defect's charge goes from +1 to 0, then −1, then −2, then −3. (+1/0) lies 0.52 eV above the valence-band top and 1.64 eV below the conduction-band bottom. (0/−1) lies 1.03 eV above the valence-band top and 1.13 eV below the conduction-band bottom. (−1/−2) lies 1.80 eV above the valence-band top and 0.36 eV below the conduction-band bottom. (−2/−3) lies 1.96 eV above the valence-band top and 0.19 eV below the conduction-band bottom.", "Counting from the valence-band top, the study from r²SCAN+rVV10's energies, in HSE06's gap of 2.0 eV, has (+1/0) at 0.38 eV; (0/−1) at 1.06 eV; (−1/−3) at 1.69 eV. That puts (+1/0) 1.62 eV, (0/−1) 0.93 eV and (−1/−3) 0.31 eV below HSE06's conduction-band bottom.", "At a charge of −1, it has 5 Se at 2.43 to 2.94 Å, where As had 3 Se at 2.39 to 2.43 Å, and lies 0.4 Å off the site, and 2 Se atoms have moved 0.7 Å off their sites. At a charge of 0, with one unpaired electron and 71% of the atoms' spin on one Se and one Pd, it has 5 Se at 2.43 to 2.93 Å, where As had 3 Se at 2.39 to 2.43 Å, and lies 0.5 Å off the site. At a charge of −2, with one unpaired electron and 58% of the atoms' spin on one Pd, it has 4 Se at 2.48 to 2.89 Å, where As had 3 Se at 2.39 to 2.43 Å, and 2 Se atoms have moved 0.7 to 0.8 Å off their sites. At a charge of +1, it has 5 Se at 2.42 to 2.88 Å, where As had 3 Se at 2.39 to 2.43 Å, and lies 0.5 Å off the site, and one Se atom has moved 1.0 Å away from the defect's site, and two Se have formed a bond of 2.50 Å. At a charge of −3, it has 3 Se at 2.40 to 2.60 Å and 2 As at 2.43 to 2.91 Å, where As had 3 Se at 2.39 to 2.43 Å, and lies 1.2 Å off the site, and one Se atom has moved 1.0 Å away from the defect's site.", "At a charge of +3 it can rearrange, but the best such structure that was found misses being stable by 0.14 eV where it comes nearest: it has 5 Se at 2.42 to 2.77 Å, where As had 3 Se at 2.39 to 2.43 Å, and lies 1.0 Å off the site, and 2 Se atoms have moved 1.0 to 1.2 Å off their sites, and two Se have formed a bond of 2.35 Å.", "The defect's own relaxation in DD-RSH-CAM gained 0.09 eV at +3, 0.11 eV at +2, 0.08 eV at +1, 0.03 eV at 0, 0.04 eV at −1, 0.29 eV at −2 and 0.15 eV at −3.", "At a charge of 0 the defect can capture an electron from the conduction-band bottom, which frees 1.13 eV. The atoms then move, by 7.0 amu^½ Å in mass-weighted distance, and give 0.32 eV to phonons, so the emission peaks at 0.81 eV. Of that relaxation, 0.05 eV is the correction for the cell's size, mostly for the ions' polarisation beyond it. The motion and its forces are only those within the cell. By the forces that set off that motion, the phonons' mean energy is 18 meV, and so the Huang–Rhys factor is 18. That makes the band 0.18 eV wide at half its height in the cold, and 0.31 eV at 300 K. The two states' parabolas cross 0.50 eV up, which is the classical barrier to capture without light. Any error in DD-RSH-CAM's gap passes into these energies. Stiff modes rule the phonons' mean energy, so the Huang–Rhys factor is a lower bound. This isn't the light of a transition within Pd's own d or f shells, which wasn't calculated. This hybrid's light, as it's calculated here, wasn't checked against measurement.", "Where Pd has a partly filled d or f shell, its levels are less sure, since its starting structures and spins come from semilocal functionals, and a hybrid too can misplace such a shell. That near the conduction-band bottom, and at so high a charge, (−2/−3) may not lie in the gap at all, given the error of the correction for the cell's size.", "The charge −2 is stable by only 0.08 eV, which is within this method's error, so it may not be stable at all.", "The search can miss holes that are trapped on separate anions, and the hybrid was given a further start for them only where its notes say so, on one choice of atoms. So a state with several holes may lie lower than any here, by some tenths of an eV or more, which would move or add levels on the valence band's side.", "A further hole began with its spin parallel to the others. "]}, "run_times": ["HSE06 single point, with a search for lower states, in our DFT code, 2 runs (60 atoms): 791 to 1,252 s each on 8 vCPUs (Intel Xeon).", "HSE06 relaxation, with a search for lower states, in our DFT code, 12 runs (60 atoms): 542 to 6,186 s each on 8 vCPUs (AMD EPYC, Intel Xeon).", "HSE06 band edges of the host in our DFT code, 2 runs (20 atoms): 55 to 74 s each on 16 vCPUs (AMD EPYC, Intel Xeon).", "HSE06 relaxation of the host's own cell in our DFT code (20 atoms): 133 s on 8 vCPUs (Intel Xeon).", "DD-RSH-CAM single point, with a search for lower states, in our DFT code, 2 runs (60 atoms): 286 to 827 s each on 8 vCPUs (AMD EPYC, Intel Xeon).", "DD-RSH-CAM relaxation, with a search for lower states, in our DFT code, 12 runs (60 atoms): 830 to 10,740 s each on 8 vCPUs (AMD EPYC, Intel Xeon).", "DD-RSH-CAM band edges of the host in our DFT code, 2 runs (20 atoms): 66 to 94 s each on 16 vCPUs (AMD EPYC, Intel Xeon).", "DD-RSH-CAM relaxation of the host's own cell in our DFT code (20 atoms): 84 s on 8 vCPUs (AMD EPYC).", "HSE06 single point of a reference in our DFT code, 2 runs (1 to 2 atoms): 12 to 110 s each on 8 vCPUs (AMD EPYC, Intel Xeon).", "r²SCAN+rVV10 single point, with a search for lower states, in our DFT code, 5 runs (60 atoms): 75 to 103 s each on 8 vCPUs (AMD EPYC).", "r²SCAN+rVV10 single point of a reference in our DFT code, 2 runs (1 to 2 atoms): 4 to 7 s each on 8 vCPUs (AMD EPYC, Intel Xeon).", "G₀W₀ of the host in our DFT code (20 atoms): 68 s on 16 vCPUs (Intel Xeon).", "G₀W₀ of a doped supercell in our DFT code, 3 runs (60 atoms): 90 to 165 s each on 16 vCPUs (AMD EPYC, Intel Xeon)."]}